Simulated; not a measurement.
{"molecule": "HfCp", "what": "The cross section and rate for the ionisation of (cyclopentadienyl)hafnium by electrons, with its polarisability, in the gas", "formula": "C5H5Hf", "ligands": {"Cp": "cyclopentadienyl"}, "about": "Each species is calculated as one molecule in vacuum, in its lowest form found. Molecules are chosen to fill series, and some have never been made.", "series": ["The ions of MCp, in the gas", "The ions of HfX, in the gas", "The ions of HfCpHₙ, in the gas", "The ions of HfCpMeₙ, in the gas", "The ions of HfCpFₙ, in the gas", "The ions of HfCpClₙ, in the gas", "The ions of HfCpBrₙ, in the gas", "The ions of HfCp(NH2)ₙ, in the gas", "The ions of HfCp(NMe2)ₙ, in the gas", "The ions of HfCp(OH)ₙ, in the gas", "The ions of HfCp(OMe)ₙ, in the gas"], "method": {"structure": "The lowest form found of the neutral, a doublet, from starts that the learned potential OrbMol-v2 proposed. It was relaxed in ωB97X-D3(BJ), in PySCF.", "cross_section": "The binary-encounter-Bethe (BEB) model of Kim and Rudd (Phys. Rev. A 50, 3954), a formula with no fitted constant, on the binding and kinetic energies of Hartree–Fock orbitals from PySCF 2.15.1. Those are in def2-TZVP. The level with the largest share (75%) of the orbital that ωB97X-D3(BJ)'s ion lacks is moved to ωB97M-V's vertical ionisation energy, as is any that lies above that, and the others keep Hartree–Fock's energies, which are often too deep. The rates depend strongly on those levels, so they're rougher than the peak. It's the total over all the ions that a collision gives, but leaves out excitation followed by autoionisation. Orbitals of like energies are listed together. Atoms beyond Ne have that basis uncontracted, and SBKJC core potentials, after Huo and Kim (Chem. Phys. Lett. 319, 576). Ionisation from those cores is left out.", "on_G₀W₀'s_levels": "The same sum, on ωB97X-D3(BJ)'s orbitals in that basis, with their binding energies from PySCF's G₀W₀ (density-fitted, by analytic continuation), and with no level moved. Each estimates a band of the photoelectron spectrum, without spin–orbit coupling, though beyond about 20 eV a real band often breaks up into satellites. Levels that DFT puts deeper than 40 eV only keep DFT's energies, and are marked so. A level's make-up is Löwdin's, in the free atoms' orbitals. Each spin has levels of its own, which only roughly stand for the ion's multiplets.", "dipole_and_polarisability": "ωB97M-V without its VV10 term, in PySCF, with all electrons in x2c-TZVPPall and diffuse functions. The polarisability is the electronic part alone, from the dipole in small static fields."}, "checks_against_measurements": ["On 1 measured peak cross section of a transition metal's compound, BEB on Hartree–Fock's levels is off by 0.30 Å² (2.0%), but that is too few to judge. BEB on G₀W₀'s levels is off by 9.7%.", "The rates, and the cross sections away from the peak, aren't checked.", "On 23 measured first photoelectron bands of transition metals' compounds (mostly closed shells), G₀W₀ is off by a mean of 0.25 eV (2.6%) and at most 0.7 eV, which passes the limit of 5% that was set beforehand. Their deeper levels aren't checked.", "On 16 measured polarisabilities (of hydrides, halides, three metallocenes and OsO4), ωB97M-V is off by a mean of 0.31 Å³ (3.6%), which passes the limit of 6% that was set beforehand, as do its trends. It had no case like this one, so this counts as unchecked."], "doubts": ["Some of these results are doubtful; see the notes after them."], "vertical_ionisation_energy_eV": {"ωB97M-V": 6.02, "PBE0-D3(BJ)": 5.97, "r²SCAN-D4": 5.97, "B2GP-PLYP-D3(BJ)": 5.98, "CCSD(T)": 6.2}, "Hartree–Fock_orbitals_[binding_eV,kinetic_eV,electrons]": [[5.8, 10.0, 1, "moved to the ionisation energy"], [6.6, 18.0, 1], [7.4, 32.7, 1, "moved to the ionisation energy"], [9.7, 29.1, 3], [9.8, 28.8, 1], [14.9, 36.9, 4], [15.2, 26.2, 2], [15.6, 34.0, 4], [19.8, 26.1, 2], [20.7, 35.8, 4], [26.7, 41.4, 4], [32.4, 39.0, 2], [43.2, 44.2, 2], [44.5, 43.0, 2], [45.1, 42.8, 2], [80.9, 33.1, 2], [306.1, 435.9, 10]], "BEB_cross_section_Å²": {"8 eV": 1.64, "10 eV": 3.27, "12 eV": 5.05, "15 eV": 7.1, "20 eV": 10.3, "30 eV": 14.4, "50 eV": 17.0, "70 eV": 17.1, "100 eV": 16.1, "200 eV": 12.3, "500 eV": 7.05, "1000 eV": 4.24}, "its_peak": {"eV": 61, "Å²": 17.2}, "BEB_rate_coefficient_for_Maxwellian_electrons_m³_per_s": {"kT = 2 eV": {"value": 3.8e-15, "with_the_methods'_highest_and_lowest_ionisation_energies": [3.5e-15, 3.9e-15]}, "kT = 3 eV": {"value": 1.5e-14, "with_the_methods'_highest_and_lowest_ionisation_energies": [1.4e-14, 1.5e-14]}, "kT = 5 eV": {"value": 5.3e-14, "with_the_methods'_highest_and_lowest_ionisation_energies": [5.1e-14, 5.4e-14]}, "kT = 10 eV": {"value": 1.7e-13, "with_the_methods'_highest_and_lowest_ionisation_energies": [1.7e-13, 1.8e-13]}}, "on_G₀W₀'s_levels": {"G₀W₀_levels_[binding_eV,kinetic_eV,electrons,make-up]": [[6.0, 11.7, 1, "88% Hf 6s"], [6.0, 32.8, 1, "87% Hf 5d"], [6.5, 16.2, 1, "76% Hf 6s"], [9.5, 30.8, 4, "86% C 2p"], [13.5, 37.4, 4, "78% C 2p"], [13.8, 26.5, 2, "87% C 2p"], [14.1, 35.1, 4, "70% C 2p, 26% H 1s"], [17.9, 26.5, 2, "56% C 2p, 29% H 1s"], [18.4, 36.7, 4, "49% C 2p, 25% C 2s"], [22.9, 42.2, 4, "54% C 2s, 29% C 2p"], [27.3, 39.4, 2, "62% C 2s, 24% C 2p"], [40.5, 43.6, 3, "98% Hf 5p", "DFT's"], [41.1, 43.3, 3, "98% Hf 5p", "DFT's"], [73.2, 33.7, 2, "98% Hf 5s", "DFT's"], [280.0, 435.4, 10, "99% C 1s", "DFT's"]], "BEB_cross_section_Å²": {"8 eV": 1.66, "10 eV": 3.36, "12 eV": 5.16, "15 eV": 7.55, "20 eV": 11.2, "30 eV": 15.8, "50 eV": 18.7, "70 eV": 18.8, "100 eV": 17.6, "200 eV": 13.4, "500 eV": 7.66, "1000 eV": 4.6}, "its_peak": {"eV": 60, "Å²": 18.9}, "BEB_rate_coefficient_for_Maxwellian_electrons_m³_per_s": {"kT = 2 eV": 3.9e-15, "kT = 3 eV": 1.6e-14, "kT = 5 eV": 5.6e-14, "kT = 10 eV": 1.9e-13}, "agreement": "Its first level, at 6.02 eV, is 1% above ωB97M-V's vertical ionisation energy without its spin–orbit shift. Its peak is 10% above that on Hartree–Fock's levels, and its rate at kT = 3 eV is 4% above theirs."}, "in_ωB97M-V": {"dipole_moment_D": 1.32, "mean_polarisability_Å³": 20.7}, "atoms_in_ωB97X-D3(BJ)_Å": "Hf 0.000 0.000 0.000; C 0.059 1.800 -1.787; C -0.829 2.220 -0.778; C -0.087 2.394 0.417; C 1.269 2.071 0.135; C 1.348 1.704 -1.231; H -0.213 1.541 -2.800; H -1.893 2.364 -0.893; H -0.479 2.733 1.365; H 2.095 2.121 0.829; H 2.238 1.381 -1.752", "notes_on_the_results": {"doubts": ["In the reference determinant of CCSD(T), HfCp is a mixture of spins (⟨S²⟩ is 0.97, against 0.75 for a pure doublet), which makes CCSD(T) and B2GP-PLYP-D3(BJ) less sure.", "In ωB97M-V, HfCp⁺ at the neutral's structure is a mixture of spins (⟨S²⟩ is 0.57, against 0.00 for a pure singlet), and no energy is corrected for that."]}, "run_times": ["ωB97X-D3(BJ) relaxations of a neutral species, with its vibrations, and its single points in four functionals and with spin–orbit coupling, and its ions at that structure, its Hartree–Fock orbitals and its dipole in small fields, in PySCF (11 atoms): 1,444 s on 8 vCPUs (AMD EPYC).", "ωB97X-D3(BJ) single points of a neutral and its cation, with the neutral's Hartree–Fock orbitals and G0W0 levels, in PySCF (11 atoms): 156 s on 8 vCPUs (Intel Xeon)."]}